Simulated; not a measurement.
{"material": "amorphous SiO₂/largely crystalline HfO₂ with an oxide layer of 75% Te and 25% Sr", "family": "dipole layers between amorphous silica and largely crystalline hafnia", "design": {"dopant": "Sr", "codopant": "Te", "share": 75}, "added_cations_1e14_per_cm2": {"Sr": 1.81, "Te": 5.44}, "method": "Learned potentials made this structure. NEP89 quenched the two films, and PET-MAD relaxed them, and then, with every mass set to 25 u, melted the middle of the stack at 5000 K, held it at 3200 K for 4.5 ps, cooled it to 1400 K in 9 ps and then to 100 K, and relaxed it. r²SCAN at 500 eV (PAW, Γ point, dipole correction) then relaxed it for up to 12 steps, towards 0.12 eV/Å. Atoms tagged 0 stayed where the potentials put them, and those tagged 2 moved as one body. The undoped stacks' and crystalline oxides' values were calculated beforehand in the DFT code, with the same PAW files. A threshold shift is the vacuum step of a blank, which is the same stack with a layer of HfO₂, less this stack's.", "check_against_measurements": "This method missed its check: for six elements, differences between mean shifts were 0.32 V off, where 0.25 was allowed and predicting no change gives 0.44. That supports a large change's direction, and not its size. The other quantities are unchecked. Measured with Sr alone, in other stacks: the most negative of five caps of unknown dose (Kirsch et al., Applied Physics Letters, 2008), whose shifts were 0.25 to 0.6 V in size (Sivasubramani et al., VLSI Symposium 2007). No measured shift was compared for Te.", "limits": "There is no silicon channel, gate metal or fixed charge, and the layer was put at the interface by hand. The potentials have no explicit long-range electrostatics. PET-MAD's energies favour large dipoles more than r²SCAN's do, so it probably exaggerates differences between layers. The slab's free faces can set its gap. The melt's height is fixed by an assumed volume for each oxide, which the added thickness mostly repeats.", "note": "This is one small glass. Its step scatters from glass to glass by 0.6 to 1.2 V, depending on the layer, so only the mean of many is a prediction. A state's shares are as the DFT code divides it among the atoms, and another division would give other shares.", "zero_of_the_shifts": "The blank only adds HfO₂ to HfO₂, which should shift nothing, yet its vacuum step lies 0.26 ± 0.05 V from that of the stack with no layer, for an unknown cause. So the zero of these shifts is unsure by about that much, and those from the blank were mostly more negative than the measured ones.", "threshold_shift_of_all_cells_V": {"mean": -0.873, "standard_error": 0.079, "cells": 127, "mean_from_the_stack_with_no_layer": -0.61}, "r2SCAN": {"vacuum_step_hafnia_less_silica_eV": -0.927, "slab_gap_eV": 2.85, "highest_filled_state_shares": {"Si": 0.04, "O": 0.94, "Hf": 0.0, "Te": 0.0, "Sr": 0.02}, "lowest_empty_state_shares": {"Si": 0.02, "O": 0.46, "Hf": 0.04, "Te": 0.48, "Sr": 0.0}, "threshold_shift_V": -0.617, "largest_force_left_eV_per_angstrom": 0.685, "dopants": {"Sr": {"effective_coordination_number": 3.74, "oxygen_bond_angstrom": 2.407, "share_of_its_oxygens_on_Si": 0.9, "share_of_its_oxygens_on_Hf": 0.2}, "Te": {"effective_coordination_number": 3.36, "oxygen_bond_angstrom": 1.936, "share_of_its_oxygens_on_Si": 0.37, "share_of_its_oxygens_on_Hf": 0.47}}, "Si_O_Si_bridges": 41, "oxygens_on_one_Si": 14, "O_O_bonds": 0}, "structure_from_the_learned_potentials": {"cell_angstrom": [10.5, 10.5, 30.0], "elements": "Si O Si Si Si O O O O Si O O Si O O O O O Si O O Si O O Si Si O Si O Si O O O O Si O O Si O Si O O O Si Si O Si Si Si O Si O O O Si O O O O O O O O Si O O O O O Si O O Hf O Hf O O O O O O Hf O O O Hf Hf O Hf O O Hf Hf Hf O O Hf O Hf O O Hf Hf Hf O Hf O O O Hf O O Hf Hf Hf O O O O O O Hf O O Hf O O O O O O O O O O Hf O O Hf Hf O O O O Te Te O O Te O O O O O O Te O O O Sr O Te Te O O Sr", "tags": "0000100111000100000111001101100111011011100001101100001110011011110010002212121222122121222221112111211221222211221221211221112222211111121111111111111111111111111111", "positions_angstrom": [[8.664, 9.329, 6.376], [10.185, 8.838, 6.315], [7.684, 6.596, 6.229], [7.259, 2.282, 8.655], [7.926, 8.711, 11.71], [2.057, 10.131, 6.297], [5.978, 1.662, 7.862], [4.261, 7.308, 12.136], [5.093, 5.32, 10.613], [2.779, 2.381, 9.253], [9.453, 3.037, 5.383], [3.985, 9.291, 7.773], [4.941, 5.082, 6.403], [9.982, 1.741, 11.571], [10.035, 4.465, 7.632], [1.264, 8.725, 8.361], [8.048, 9.364, 7.896], [1.68, 3.224, 8.429], [7.469, 8.053, 8.696], [6.504, 8.598, 12.447], [3.584, 7.269, 9.593], [0.524, 0.195, 14.547], [6.226, 5.941, 5.886], [8.746, 0.332, 5.766], [5.251, 4.342, 9.301], [3.836, 6.343, 10.908], [8.416, 2.32, 7.54], [9.166, 0.769, 10.604], [4.214, 3.152, 9.345], [5.539, 1.998, 6.316], [4.389, 0.881, 6.045], [0.021, 5.997, 12.309], [1.882, 9.476, 10.937], [7.914, 1.487, 9.88], [3.386, 0.126, 7.087], [2.285, 2.159, 10.701], [0.401, 4.843, 10.07], [2.026, 5.938, 6.25], [10.389, 8.086, 10.55], [4.917, 8.801, 12.11], [6.769, 3.728, 9.274], [6.88, 1.986, 5.393], [7.811, 8.13, 5.628], [4.512, 8.522, 9.074], [0.859, 4.606, 8.546], [8.78, 3.423, 13.219], [10.139, 2.671, 12.896], [1.22, 8.806, 6.74], [7.181, 4.991, 15.802], [2.535, 5.517, 11.408], [9.922, 4.499, 6.003], [8.8, 5.603, 5.607], [1.813, 5.718, 7.851], [5.887, 7.891, 8.555], [1.019, 4.952, 11.562], [0.139, 9.853, 13.22], [8.376, 10.214, 11.542], [4.932, 5.23, 8.006], [3.539, 5.602, 5.784], [10.217, 0.027, 9.611], [4.286, 9.717, 13.288], [0.9, 5.006, 5.486], [4.807, 9.338, 10.526], [0.783, 9.289, 9.795], [7.797, 7.938, 10.276], [8.949, 7.903, 12.708], [4.967, 3.49, 6.092], [1.839, 7.519, 5.997], [0.906, 3.663, 12.527], [8.409, 1.913, 5.969], [7.998, 6.759, 7.844], [3.024, 1.074, 8.33], [6.169, 5.218, 23.092], [7.281, 3.468, 22.801], [4.914, 10.48, 20.467], [10.002, 10.465, 22.604], [3.611, 8.941, 20.091], [7.611, 1.719, 24.615], [3.776, 4.87, 15.973], [4.802, 1.715, 24.567], [10.001, 3.461, 22.599], [3.505, 10.465, 24.19], [1.124, 10.45, 19.044], [2.033, 10.464, 22.798], [7.282, 10.47, 22.802], [2.01, 8.551, 18.948], [0.917, 1.715, 23.08], [5.8, 5.426, 20.886], [0.919, 8.715, 23.083], [2.36, 8.716, 24.613], [2.36, 1.718, 24.606], [8.757, 3.465, 24.188], [0.919, 5.214, 23.082], [1.911, 5.31, 18.995], [3.944, 5.302, 18.858], [8.272, 3.788, 19.666], [6.17, 8.719, 23.09], [5.944, 8.596, 20.96], [9.916, 7.059, 20.393], [8.697, 5.303, 16.377], [4.753, 10.468, 22.607], [4.443, 6.952, 20.494], [4.391, 6.486, 17.1], [8.756, 10.467, 24.19], [7.613, 5.216, 24.617], [4.02, 10.028, 15.468], [10.054, 1.716, 24.56], [4.803, 5.217, 24.566], [2.031, 6.965, 22.799], [6.166, 1.718, 23.091], [0.034, 8.054, 18.622], [6.018, 3.195, 18.588], [3.505, 6.964, 24.191], [3.503, 3.465, 24.19], [10.219, 10.458, 20.541], [10.0, 6.964, 22.6], [4.803, 8.715, 24.563], [8.076, 6.577, 19.776], [2.36, 5.215, 24.612], [8.183, 7.956, 17.445], [6.174, 1.526, 20.93], [8.759, 6.966, 24.191], [7.613, 8.722, 24.617], [3.004, 9.973, 17.428], [7.201, 1.795, 19.179], [6.325, 10.307, 18.958], [4.752, 6.966, 22.607], [10.055, 5.213, 24.556], [4.752, 3.465, 22.608], [2.032, 3.467, 22.795], [10.055, 8.71, 24.559], [8.747, 9.015, 20.383], [0.774, 8.664, 20.946], [5.518, 7.269, 18.746], [9.047, 1.455, 19.95], [7.203, 8.43, 19.256], [0.426, 5.235, 20.85], [7.281, 6.969, 22.807], [10.156, 3.288, 20.375], [6.678, 4.945, 19.162], [4.37, 2.769, 13.983], [0.746, 1.694, 21.058], [1.201, 3.43, 19.057], [4.487, 8.215, 16.001], [2.361, 1.21, 18.122], [8.168, 10.371, 16.021], [3.63, 1.232, 19.485], [10.14, 10.283, 15.863], [3.118, 3.251, 15.285], [2.112, 10.486, 14.847], [8.15, 1.092, 17.39], [2.392, 6.798, 20.213], [2.404, 6.982, 17.62], [8.239, 1.117, 14.561], [6.848, 5.63, 14.408], [0.428, 8.005, 12.394], [6.895, 3.31, 15.723], [6.263, 5.493, 17.078], [5.815, 0.63, 15.299], [7.955, 5.493, 12.403], [10.351, 5.686, 18.419], [6.564, 2.132, 14.278], [9.74, 6.883, 17.042], [3.722, 1.843, 16.446], [0.384, 1.757, 14.07], [2.56, 0.762, 12.341]]}, "structure_after_r2SCAN": {"cell_angstrom": [10.5, 10.5, 30.0], "elements": "Si O Si Si Si O O O O Si O O Si O O O O O Si O O Si O O Si Si O Si O Si O O O O Si O O Si O Si O O O Si Si O Si Si Si O Si O O O Si O O O O O O O O Si O O O O O Si O O Hf O Hf O O O O O O Hf O O O Hf Hf O Hf O O Hf Hf Hf O O Hf O Hf O O Hf Hf Hf O Hf O O O Hf O O Hf Hf Hf O O O O O O Hf O O Hf O O O O O O O O O O Hf O O Hf Hf O O O O Te Te O O Te O O O O O O Te O O O Sr O Te Te O O Sr", "tags": "0000100111000100000111001101100111011011100001101100001110011011110010002212121222122121222221112111211221222211221221211221112222211111121111111111111111111111111111", "positions_angstrom": [[8.664, 9.329, 6.376], [10.185, 8.838, 6.315], [7.684, 6.596, 6.229], [7.259, 2.282, 8.655], [7.93, 8.707, 11.697], [2.057, 10.131, 6.297], [5.978, 1.662, 7.862], [4.262, 7.317, 12.111], [5.064, 5.293, 10.608], [2.8, 2.4, 9.237], [9.453, 3.037, 5.383], [3.985, 9.291, 7.773], [4.941, 5.082, 6.403], [10.015, 1.761, 11.46], [10.035, 4.465, 7.632], [1.264, 8.725, 8.361], [8.048, 9.364, 7.896], [1.68, 3.224, 8.429], [7.469, 8.053, 8.696], [6.51, 8.598, 12.43], [3.592, 7.26, 9.584], [0.488, 0.142, 14.354], [6.226, 5.941, 5.886], [8.746, 0.332, 5.766], [5.25, 4.335, 9.289], [3.82, 6.341, 10.906], [8.416, 2.32, 7.54], [9.182, 0.745, 10.556], [4.256, 3.119, 9.259], [5.539, 1.998, 6.316], [4.389, 0.881, 6.045], [-0.038, 5.978, 12.261], [2.132, 9.65, 10.719], [7.905, 1.456, 9.858], [3.386, 0.126, 7.087], [2.348, 2.326, 10.716], [0.383, 4.83, 10.061], [2.026, 5.938, 6.25], [10.57, 8.132, 10.633], [4.927, 8.8, 12.052], [6.78, 3.731, 9.291], [6.88, 1.986, 5.393], [7.811, 8.13, 5.628], [4.512, 8.522, 9.074], [0.859, 4.606, 8.546], [8.677, 3.36, 13.046], [10.079, 2.651, 12.817], [1.22, 8.806, 6.74], [7.007, 4.891, 15.296], [2.499, 5.549, 11.415], [9.922, 4.499, 6.003], [8.8, 5.603, 5.607], [1.813, 5.718, 7.851], [5.887, 7.891, 8.555], [1.0, 4.934, 11.55], [0.225, 9.883, 12.94], [8.392, 10.2, 11.506], [4.932, 5.23, 8.006], [3.539, 5.602, 5.784], [10.231, -0.004, 9.581], [4.277, 9.751, 13.172], [0.9, 5.006, 5.486], [4.888, 9.336, 10.484], [0.899, 9.343, 9.8], [7.859, 7.911, 10.267], [8.931, 7.9, 12.73], [4.967, 3.49, 6.092], [1.839, 7.519, 5.997], [0.851, 3.672, 12.541], [8.409, 1.913, 5.969], [7.998, 6.759, 7.844], [3.024, 1.074, 8.33], [6.04, 5.054, 22.655], [7.152, 3.304, 22.364], [4.775, 10.293, 20.035], [9.873, 10.302, 22.167], [3.474, 8.738, 19.743], [7.482, 1.555, 24.178], [3.743, 4.768, 15.456], [4.673, 1.551, 24.13], [9.872, 3.297, 22.163], [3.376, 10.301, 23.754], [0.817, 10.165, 18.51], [1.904, 10.3, 22.362], [7.153, 10.306, 22.365], [1.892, 8.374, 18.613], [0.788, 1.551, 22.644], [5.662, 5.218, 20.437], [0.79, 8.551, 22.646], [2.231, 8.552, 24.176], [2.231, 1.554, 24.17], [8.628, 3.301, 23.752], [0.79, 5.05, 22.645], [1.643, 5.236, 18.457], [3.712, 5.125, 18.266], [8.198, 3.657, 19.054], [6.041, 8.555, 22.653], [5.851, 8.446, 20.507], [9.606, 6.994, 20.099], [8.531, 5.503, 15.443], [4.624, 10.304, 22.17], [4.322, 6.759, 20.071], [4.266, 6.355, 16.665], [8.627, 10.304, 23.753], [7.484, 5.052, 24.181], [4.014, 9.995, 15.298], [9.925, 1.552, 24.123], [4.674, 5.053, 24.129], [1.902, 6.801, 22.363], [6.037, 1.554, 22.654], [0.074, 7.236, 18.313], [5.851, 3.002, 18.182], [3.376, 6.8, 23.755], [3.374, 3.301, 23.754], [10.052, 10.351, 20.108], [9.871, 6.8, 22.163], [4.674, 8.551, 24.126], [7.89, 6.411, 19.286], [2.231, 5.051, 24.175], [8.24, 7.838, 17.023], [6.041, 1.328, 20.478], [8.63, 6.802, 23.754], [7.484, 8.558, 24.18], [2.938, 9.852, 17.172], [7.053, 1.604, 18.725], [6.117, 10.137, 18.464], [4.623, 6.802, 22.17], [9.926, 5.05, 24.12], [4.623, 3.302, 22.171], [1.903, 3.303, 22.358], [9.926, 8.547, 24.122], [8.61, 8.88, 19.81], [0.595, 8.524, 20.52], [5.388, 7.074, 18.32], [8.828, 1.354, 19.68], [7.053, 8.26, 18.691], [0.133, 5.155, 20.218], [7.152, 6.805, 22.37], [10.01, 3.139, 19.93], [6.537, 4.758, 18.696], [4.206, 2.478, 13.828], [0.632, 1.517, 20.598], [1.078, 3.318, 18.691], [4.524, 8.188, 15.7], [2.178, 1.043, 17.789], [8.064, 10.149, 15.642], [3.342, 1.02, 19.229], [10.029, 10.048, 15.518], [3.0, 3.111, 15.086], [2.06, 10.488, 14.71], [8.137, 0.784, 17.074], [2.336, 6.58, 19.8], [2.391, 7.027, 17.162], [8.164, 0.966, 14.239], [6.389, 5.242, 13.879], [0.375, 7.924, 12.476], [6.97, 3.194, 15.456], [6.232, 5.38, 16.649], [5.826, 0.595, 15.165], [7.841, 5.383, 12.107], [10.606, 5.091, 16.965], [6.542, 2.031, 14.043], [9.764, 6.69, 16.355], [3.63, 1.79, 16.354], [0.267, 1.72, 13.996], [2.572, 0.808, 12.27]]}, "run_times": ["melt and quench of 2 cells with the learned potential PET-MAD, 64 runs (166 atoms): 2,461 to 4,590 s each on 4 vCPUs (AMD EPYC, Intel Xeon).", "r²SCAN relaxation, 128 runs (166 atoms): 135 to 1,340 s each on 16 vCPUs (AMD EPYC, Intel Xeon).", "HSE06 single point, 3 runs (166 atoms): 553 to 999 s each on 16 vCPUs (AMD EPYC, Intel Xeon)."]}